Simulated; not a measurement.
{"formula": "NaEuP3O9", "space_group": "P-1", "property": "electric field gradients and quadrupole couplings", "method": {"name": "r²SCAN", "program": "dft", "known_error": "In our tests on 74 crystals, none a known magnet or with a U, 83 quadrupole couplings lay typically 10% from the measured ones, but small ones can be far off, and in four salts with nearly degenerate d orbitals Fe's Mössbauer splittings were mostly 1.6 to 3 times too large."}, "notes": ["The gradients are for atoms at rest. Vzz is the tensor's principal value of largest size. A coupling is the size of eQVzz/h, for the isotope's tabulated quadrupole moment Q (Stone, IAEA, INDC(NDS)-0833, 2021). A site's number counts its element's sites in the structure's order.", "Spin–orbit coupling is left out, which can move the gradients at and beside Eu. In our tests it moved some heavy elements' by next to nothing, and Bi's in Bi₂Se₃ by over half.", "We haven't compared a gradient at Eu with measurement, so the known error doesn't cover it.", "The gradients are those of the magnetic state, whose order, uneven filling of the orbitals or slight distortion can give a site a gradient or an asymmetry that the structure's symmetry forbids. Where it makes a site's atoms differ, the largest is given. An NQR line leaves out the hyperfine field of that order, which would split it.", "The remaining notes are on the crystal's structure and ground state.", "r²SCAN can make the volume of a compound of divalent Eu 5% too small.", "r²SCAN puts europium's filled 4f states too high, so the real gap may be much wider than r²SCAN's.", "r²SCAN can choose the wrong magnetic order, or give one to a crystal that really has none."], "caution": "The crystal's structure or ground state is in some doubt; see the notes after the results.", "values": {"sites": {"Na": {"Vzz_1e21_V_per_m2": 1.04, "asymmetry": 0.75, "Vzz_axis": "towards a neighbouring O", "isotope": "23Na", "quadrupole_coupling_size_MHz": 2.62, "highest_NQR_line_MHz": 1.43}, "Eu": {"Vzz_1e21_V_per_m2": 12.6, "asymmetry": 0.3, "isotope": "151Eu", "quadrupole_coupling_size_MHz": 275, "highest_NQR_line_MHz": 81.0}, "P1": {"Vzz_1e21_V_per_m2": -8.12, "asymmetry": 0.46}, "P2": {"Vzz_1e21_V_per_m2": -8.18, "asymmetry": 0.55}, "P3": {"Vzz_1e21_V_per_m2": -5.94, "asymmetry": 0.47}, "O1": {"Vzz_1e21_V_per_m2": 14.0, "asymmetry": 0.35, "isotope": "17O", "quadrupole_coupling_size_MHz": 8.69, "highest_NQR_line_MHz": 2.55}, "O2": {"Vzz_1e21_V_per_m2": 8.14, "asymmetry": 0.17, "isotope": "17O", "quadrupole_coupling_size_MHz": 5.04, "highest_NQR_line_MHz": 1.5}, "O3": {"Vzz_1e21_V_per_m2": 8.43, "asymmetry": 0.22, "isotope": "17O", "quadrupole_coupling_size_MHz": 5.22, "highest_NQR_line_MHz": 1.55}, "O4": {"Vzz_1e21_V_per_m2": 14.2, "asymmetry": 0.22, "isotope": "17O", "quadrupole_coupling_size_MHz": 8.77, "highest_NQR_line_MHz": 2.61}, "O5": {"Vzz_1e21_V_per_m2": 8.29, "asymmetry": 0.18, "isotope": "17O", "quadrupole_coupling_size_MHz": 5.13, "highest_NQR_line_MHz": 1.53}, "O6": {"Vzz_1e21_V_per_m2": 8.06, "asymmetry": 0.15, "isotope": "17O", "quadrupole_coupling_size_MHz": 4.99, "highest_NQR_line_MHz": 1.49}, "O7": {"Vzz_1e21_V_per_m2": 7.95, "asymmetry": 0.21, "isotope": "17O", "quadrupole_coupling_size_MHz": 4.92, "highest_NQR_line_MHz": 1.46}, "O8": {"Vzz_1e21_V_per_m2": 7.94, "asymmetry": 0.23, "isotope": "17O", "quadrupole_coupling_size_MHz": 4.92, "highest_NQR_line_MHz": 1.46}, "O9": {"Vzz_1e21_V_per_m2": 12.6, "asymmetry": 0.58, "isotope": "17O", "quadrupole_coupling_size_MHz": 7.81, "highest_NQR_line_MHz": 2.22}}}, "structure": {"cell": {"a": 6.823, "b": 7.146, "c": 7.731, "alpha": 83.93, "beta": 80.53, "gamma": 83.03}, "sites": [["Na", "2i", 0.0349, 0.1289, 0.1556], ["Eu", "2i", 0.4891, 0.7691, 0.8589], ["P", "2i", 0.1039, 0.6182, 0.2237], ["P", "2i", 0.2986, 0.8354, 0.4447], ["P", "2i", 0.3333, 0.2888, 0.7708], ["O", "2i", 0.1306, 0.3548, 0.6985], ["O", "2i", 0.1474, 0.7645, 0.0731], ["O", "2i", 0.1623, 0.4146, 0.1998], ["O", "2i", 0.1908, 0.6675, 0.392], ["O", "2i", 0.247, 0.8432, 0.6383], ["O", "2i", 0.2706, 0.009, 0.3234], ["O", "2i", 0.3178, 0.1147, 0.8978], ["O", "2i", 0.4155, 0.444, 0.8419], ["O", "2i", 0.4672, 0.2445, 0.5863]], "relaxed_in": "r²SCAN", "starting_structure": "a guess, made by putting other elements into another crystal's structure, and relaxing or resizing it with learned potentials"}, "ground_state": {"method": "r²SCAN", "program": "dft", "energy_above_hull_meV_per_atom": 15, "magnetic_order": "ferromagnetic", "kind_of_order_is_decided_in_this_method": false}, "notes_on_the_results": {"notes": ["The remaining notes are on the crystal's structure and ground state.", "Going by its formulas, the lowest mixture of competing phases holds more trivalent Eu than the crystal does. r²SCAN binds that ion too weakly, and so puts the crystal too low against that mixture.", "The magnetic order is undecided, since the lowest states are too close to rank with confidence.", "The gap depends on the order: in r²SCAN and on the same k-points, another state, with opposed spins and no net moment, has a gap that is 0.08 eV wider."]}, "run_times": {"this_property": ["r²SCAN single point with electric field gradients (28 atoms, 120 k-points, spin-polarised): 1.8 min on 16 vCPUs (Intel Xeon)."]}}